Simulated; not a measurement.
{"formula": "Sr2Rh5Bi4", "space_group": "Fmmm", "property": "optical response and colour of a metal", "method": {"name": "r²SCAN", "program": "dft", "known_error": "In our tests on 21 metals, its reflectance near 633 nm missed the measured one by 4 percentage points in the median, but by 19 to 28 in copper, TiN and AuAl₂, and in an earlier test by 38 in VN."}, "notes": ["The spectrum is that of independent particles, without local fields or spin–orbit coupling. The free electrons' damping isn't calculated, but taken as 0.1 eV. The transitions between bands are smeared by 0.1 eV, and their lifetimes, which would smooth peaks and dips, are left out.", "A reflectance is a flat surface's at normal incidence, and the colour is that of its mirror reflection in daylight. They and ε are means over polarisations. The film is free-standing and has that mean ε, and the sunlight is AM1.5G. The sphere is far smaller than the wavelength, and a value for a range is a mean over photon energy.", "The lowest plasmon is taken as the first energy at which ε₁ rises through zero with an ε₂ under 2, or under 5 if that zero is sharp. The strongest peak of energy loss can lie far higher. Over 8 eV ε₁ often grazes zero, so the plasmon can be many eV wide, and another zero could have counted. Its energy hasn't been tested against measurement."], "structure": {"cell": {"a": 6, "b": 10.753, "c": 16.252}, "sites": [["Sr", "8i", 0, 0, 0.3769], ["Rh", "4a", 0, 0, 0], ["Rh", "8e", 0.25, 0.25, 0], ["Rh", "8f", 0.25, 0.25, 0.25], ["Bi", "16m", 0, 0.1618, 0.1272]], "relaxed_in": "r²SCAN", "starting_structure": "a calculated one from the Alexandria database"}, "values": {"unscreened_plasma_energy_of_free_electrons_eV": 3.05, "least_unscreened_plasma_energy_over_polarisations_eV": 2.01, "polarisation_of_plasmon_and_onset": "along c", "lowest_plasmon_eV": 13.16, "interband_onset_eV": null, "reflectance_percent": {"450 nm": 46, "550 nm": 48, "633 nm": 49, "650 nm": 49}, "permittivity_at_633_nm": {"ε1": 0.53, "ε2": 15}, "interband_ε2": {"0.5 eV": 62, "0.75 eV": 49, "1 eV": 25, "1.25 eV": 18, "1.5 eV": 17, "2 eV": 15, "3 eV": 9.1, "5 eV": 7.5}, "colour_CIELAB": {"L*": 75, "a*": -1, "b*": 3, "C*": 3}, "sunlight_absorbed_by_an_opaque_piece_percent": 47, "daylight_through_a_10_nm_film_percent": 31, "width_of_hyperbolic_range_eV": 0.0, "absorption_of_a_small_sphere_in_water_um2_per_um3": {"400 to 700 nm": 19, "700 to 1350 nm": 6.6}, "mean_interband_ε2_from_800_to_2500_nm": 32}, "ground_state": {"method": "r²SCAN", "program": "dft", "energy_above_hull_meV_per_atom": 112, "magnetic_order": "none"}, "notes_on_the_results": {"notes": ["The free electrons' plasma energy is 3.05 eV (2.2 along a, 2.0 along b and 4.4 along c). The plasmon is given for light polarised along c, where the crystal conducts best. That polarisation's ε₁ first rises through zero at 4.35 eV, but with an ε₂ of 5.8 that is too damped to count as a plasmon. The lowest zero that is sharp, or has little loss, is the plasmon at 13.16 eV.", "Up to 8 eV, the mean ε₂ of the transitions between bands has a local peak of 7.9 at 4.8 eV. For light polarised along c, the ε₂ of the transitions between bands is already over 1 at 0.3 eV, the lowest energy that is looked at, so no onset is given. A clear window, in which it stays under 1 just above the plasmon, is looked for only where the plasmon lies under 5 eV.", "At 633 nm, by axis, ε is 6.5 + 15i along a, 2.8 + 12i along b and −7.7 + 18i along c. Depending on the polarisation, it reflects 43% along a, 42% along b and 62% along c, a contrast of 20 points.", "The absorption of a small sphere of it in water has no strong, clear peak between 0.5 and 5 eV, but rises to 56 μm² per μm³ by 5 eV. The sphere's plasmon needs ε₁ near −3.5 and a small ε₂.", "From 0.56 eV to 4.35 eV, ε₁ is negative for one polarisation and positive for another, and that is the widest of several such stretches. But to count as hyperbolic it has to be larger in size than ε₂ in both, and no such range is 0.05 eV wide. Within that stretch it comes nearest at 1.68 eV, where ε is 6.8 + 13i along a, 1.4 + 15i along b and −11 + 21i along c."]}, "run_times": {"this_property": ["r²SCAN single point with independent-particle optics (11 atoms, 240 k-points, 120-point k-mesh for the optics, 192 bands, k·p interpolation between the k-points): 3.7 min on 4 vCPUs (Intel Xeon)."]}}